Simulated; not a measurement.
{"formula": "VSe2", "space_group": "P-3m1", "property": "core-level shift in X-ray photoemission", "of": {"line": "V 2p", "reference": "vanadium, in space group 229"}, "method": {"name": "r²SCAN without spin–orbit coupling, with a core electron lifted to the Fermi level on one atom in a supercell of 54 atoms, and the valence electrons relaxed (ΔSCF). Our own script subtracts the reference crystal's result", "program": "VASP 6.6.1", "known_error": "Our only tests on magnets were ten lines of Fe, Co, Ni, NiO, Co₃Sn₂S₂, CuBi₂O₄ and VN (to which r²SCAN gives moments), of which divalent Cu's lay 1.5 eV below the measured one, and the others from 0.7 below to 0.4 above, while in ionic oxides without moments most lines were about 1 eV too high."}, "notes": ["A positive shift is a higher binding energy than the reference's. The initial-state part is from the level's depth in the ground state, and the screening part is positive where the hole is screened less well than in the reference. Satellites, vibrations and surfaces are left out.", "The level's depth is from the crystal's own cell, and the screening part from two runs of the supercell with the same settings, with the hole and without. There the hole's atom is a species of its own, and the others may have softer PAW files.", "The reference was calculated at its measured structure.", "The remaining notes are on the crystal's structure and ground state.", "Without a U, r²SCAN+rVV10 can turn an insulating sulfide or selenide with moments into a metal, as r²SCAN did GaV₄S₈ in our tests, though most such metals had no gap in HSE06 either.", "r²SCAN+rVV10 can give a metal moments that are too large, or that the real one lacks, and can choose the wrong order."], "caution": "Some of these results are doubtful; see the notes after them.", "values": {"binding_energy_shift_eV": null, "counted_from": "the Fermi level", "reference_counted_from": "the Fermi level"}, "structure": {"cell": {"a": 3.407, "c": 6.127}, "sites": [["V", "1a", 0, 0, 0], ["Se", "2d", "1/3", "2/3", 0.2498]], "relaxed_in": "r²SCAN+rVV10", "starting_structure": "a calculated one from the Materials Project"}, "ground_state": {"method": "r²SCAN+rVV10", "program": "our DFT code", "energy_above_hull_meV_per_atom": 11, "magnetic_order": "ferromagnetic", "kind_of_order_is_decided_in_this_method": false}, "notes_on_the_results": {"notes": ["Without any hole, VASP's electrons ended with other moments or a much narrower gap, and so not in the crystal's own state. These numbers are that other state's, and aren't counted as this crystal's values.", "These are the figures that aren't counted. V: 512.85 eV, which is 0.75 higher than in vanadium: +1.02 from the level's depth in the ground state, and −0.27 from the screening of the hole.", "The spins were started in the crystal's ferromagnetic order. The reference, vanadium, is calculated with no moments allowed, so any shift includes what the moments themselves do. The calculated moment on V, if it is real, would split the line into a multiplet. That is left out, since the level is averaged over both spins, so a spectrum's tallest peak may lie elsewhere.", "The remaining notes are on the crystal's structure and ground state.", "Another structure of this formula, one built by analogy with a form of TaSe₂, in space group R3m, lies 5 meV per atom below the crystal.", "The magnetic order is undecided, since the lowest states are too close to rank with confidence."]}, "run_times": {"this_property": ["VASP, r²SCAN ground state with its core levels, 2 runs: 14 s (1 atom, 25×25×25 k-mesh) and 2.1 min (3 atoms, 3,993 k-points, spin-polarised) on 16 vCPUs (AMD EPYC).", "VASP, r²SCAN ΔSCF core-level binding energy from a ground state and a core-hole run, 2 runs: 2.9 min (27 atoms, 4×4×4 k-mesh) and 49 min (54 atoms, 18 k-points, spin-polarised) on 16 vCPUs (AMD EPYC).", "Together these used 15 vCPU-hours.", "Its runs, timed or not, include those on its reference."]}}